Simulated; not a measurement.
{"formula": "LiMgAlH6", "space_group": "P4_2nm", "property": "effective masses", "method": {"name": "r²SCAN without spin–orbit coupling or phonons, as the bare bands' conductivity masses, averaged over each edge's carriers at 300 K", "program": "The DFT code and BoltzTraP2 26.3.1", "known_error": "Our tests don't cover masses that fail their checks, or that are from a gap under 0.1 eV."}, "notes": ["Carrier masses, by BoltzTraP2 on the DFT code's bands in r²SCAN without spin–orbit coupling, whose gap is 4.28 eV. They are averaged over the carriers in all of a band edge's valleys at 300 K, with one relaxation time. Below, k is in the reciprocal axes of the conventional cell. The figures in these notes are only a guide, and aren't given as values.", "The remaining notes are on the crystal's structure and ground state.", "The gap in r²SCAN is typically 20 to 30% too narrow, by our tests."], "caution": "Some of these results are doubtful; see the notes after them.", "values": {"electron_mass_mₑ": null, "hole_mass_mₑ": null}, "structure": {"cell": {"a": 4.337, "c": 8.481}, "sites": [["Li", "2a", 0, 0, 0], ["Mg", "2a", 0, 0, 0.3331], ["Al", "2a", 0, 0, 0.6693], ["H", "4c", 0.1885, 0.1885, 0.8213], ["H", "4c", 0.1894, 0.1894, 0.5171], ["H", "4c", 0.2165, 0.2165, 0.1695]], "relaxed_in": "r²SCAN", "starting_structure": "a calculated one from the Alexandria database"}, "ground_state": {"method": "r²SCAN", "program": "dft", "energy_above_hull_meV_per_atom": 9, "magnetic_order": "none"}, "notes_on_the_results": {"notes": ["Electrons, whose edge lies at Γ: 0.43 mₑ in the ab plane and 0.42 along c, with a harmonic mean of 0.43. Their density-of-states mass, with all bands and valleys, is 0.42 mₑ. At the edge's own wavevector, the next band lies 1.04 eV higher. Among the states within 0.1 eV of the edge, that vertical distance falls to about 0.95 eV.", "Holes, whose edge lies at a point near k = (0.15, 0.15, 0.5): 1.18 mₑ in the ab plane and 22.2 along c, with a harmonic mean of 1.72. Their band comes within 0.02 eV of that edge at a point near k = (0.12, 0.13, 0). Their density-of-states mass, with all bands and valleys, is 7.74 mₑ. At the edge's own wavevector, the next band lies 0.18 eV lower. Among the states within 0.1 eV of the edge, that vertical distance falls to zero.", "The interpolation failed our checks on a uniform k-mesh of 384 points, so these masses are from one of 2,560, with any finer points near the band edges.", "These masses aren't settled, since they fail our usual checks: an interpolated band edge lies 18 meV from the calculated one.", "The remaining notes are on the crystal's structure and ground state.", "The crystal lies 9 meV per atom above another structure of this formula, one from the Materials Project in space group P321."]}, "run_times": {"this_property": ["r²SCAN single point with band energies, 5 runs (18 atoms, 64 k-points): from 7 s (bands at 1 k-point) to 13 s (bands at 50 k-points) on 4 vCPUs (Intel Xeon), summing to 49 s.", "r²SCAN single point with band energies, 22 runs (18 atoms, 64 k-points): from 6 s (bands at 320 k-points) to 45 s (bands at 1,978 k-points) on 16 vCPUs, summing to 7.0 min.", "BoltzTraP2, band interpolation and Boltzmann transport (18 atoms, 7 bands, 544 irreducible k-points): 17 s on 4 vCPUs (AMD EPYC).", "BoltzTraP2, band interpolation and Boltzmann transport, 2 runs (18 atoms, 7 bands): 88 s (1,403 irreducible k-points) and 14 min (4,042 irreducible k-points) on 32 vCPUs.", "Together these used 10 vCPU-hours."]}}